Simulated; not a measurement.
{"formula": "La8FeAg2", "space_group": "C2/m", "property": "orbital make-up of the electronic states", "method": {"name": "r²SCAN, with Löwdin's projections of the states", "program": "our DFT code", "known_error": "In our tests on 61 crystals, our DFT code and VASP agreed within 0.05 eV on a centre and 1 point on a share nine times in ten, but another choice of orbitals often changes a share by 10 to 60% of itself, and typically moves a centre by 0.1 eV, or by 0.3 for an early metal's d and 0.7 for a metal's p."}, "notes": ["Our DFT code projects the states on free atoms' orbitals, made orthogonal by Löwdin's method, and our own script averages over energy, so counts and shares are approximate.", "A shell's centre is the mean energy of the middle 80% of its filled states, over all its element's atoms, and its marks are the means around their 10% and 90% points. Its count includes its share of the bonds, so a formally empty shell has one too.", "Energies are from the Fermi level, and states are counted down to −12 eV, or −17 for La 5d. A shell may have gaps between its marks, so its centre is a mean and needn't be a level. Weight in a distant band can pull a mark far out, and the centre too.", "Densities of states are of both spins, and are converged to about 5%, except beside narrow peaks and in dips. Those at the Fermi level are averaged over about 0.1 eV, so beside a steep edge they take in its tail.", "The rest of the states lies in shells that aren't named, such as most elements' outer s, or in no orbital, as between the atoms. Most metals' empty p shells aren't projected on, so their neighbours' counts and shares take in part of that weight.", "The d shell of La is wide enough to take in part of the neighbours' states, so its weight in the filled states and at the Fermi level can be too high.", "The f shell of La is empty in the free atom, so its count is mixed in from other states, and its weight in the filled states and at the Fermi level depends much on the projection.", "The remaining notes are on the crystal's structure and ground state.", "r²SCAN puts the magnetic metals Cr, Fe and Co too low in energy beside many of their compounds, so one that has been made can seem unstable, most of all where that element is among its competing phases.", "r²SCAN can give a metal moments that are too large, or that the real one lacks, and can choose the wrong order."], "caution": "The crystal's structure or ground state is in some doubt; see the notes after the results.", "values": {"filled_shells": {"La 5d": {"electrons_per_atom": 2.3, "centre_eV": -1.16, "lower_mark_eV": -3.3, "upper_mark_eV": -0.2}, "La 4f": {"electrons_per_atom": 0.1, "centre_eV": -0.86, "lower_mark_eV": -3.5, "upper_mark_eV": -0.1}, "Fe 3d": {"electrons_per_atom": 6.6, "centre_eV": -2.29, "lower_mark_eV": -3.2, "upper_mark_eV": -0.5}, "Ag 4d": {"electrons_per_atom": 9.7, "centre_eV": -5.15, "lower_mark_eV": -5.2, "upper_mark_eV": -5.1}}, "states_at_the_fermi_level_per_eV_per_atom": 0.96, "mean_states_per_eV_per_atom_in_ranges_from_the_fermi_level": {"−1.5 to 0 eV": 1.16, "−0.3 to 0 eV": 0.99, "0 to 0.3 eV": 1.04, "0 to 1.5 eV": 1.56}, "shares_at_the_fermi_level_percent": {"La 5d": 70, "La 4f": 8, "Fe 3d": 6, "Ag 4d": 1, "the rest": 15}, "states_at_the_fermi_level_per_eV_per_atom_of_its_element": {"La 5d": 0.91, "La 4f": 0.11, "Fe 3d": 0.6, "Ag 4d": 0.051}}, "structure": {"cell": {"a": 18.989, "b": 5.336, "c": 7.143, "beta": 108.41}, "sites": [["La", "4i", 0.0883, 0, 0.4634], ["La", "4i", 0.1657, 0, 0.9989], ["La", "4i", 0.3009, 0, 0.6762], ["La", "4i", 0.4797, 0, 0.2051], ["Fe", "2a", 0, 0, 0], ["Ag", "4i", 0.3264, 0, 0.2685]], "relaxed_in": "r²SCAN", "starting_structure": "a guess, made by putting other elements into a known structure and scaling its cell"}, "ground_state": {"method": "r²SCAN", "program": "our DFT code", "energy_above_hull_meV_per_atom": 68, "magnetic_order": "antiferromagnetic"}, "notes_on_the_results": {"notes": ["Within 1.5 eV of the Fermi level the density of states, per eV and atom and averaged over about 0.1 eV, is highest (2.73) at the upper end of that range. Within 1.5 eV of the Fermi level it is lowest (0.92) at −0.10 eV.", "The remaining notes are on the crystal's structure and ground state.", "Against the structure on which the magnetic orders were first compared, the lowest one's relaxation strains the crystal by up to 1.8% and shifts atoms by up to 0.06 Å."]}, "run_times": {"this_property": ["Our DFT code, r²SCAN single point with density of states (22 atoms, 105 k-points, 432-point k-mesh for the density of states, spin-polarised): 5.6 min on 16 vCPUs (AMD EPYC)."]}}